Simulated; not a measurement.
{"formula": "Lu5Ge3", "space_group": "P6_3/mcm", "property": "relaxed structure and ground state", "method": {"name": "r²SCANh", "program": "dft", "in_general": "The crystal is relaxed with density functional theory in a plane-wave PAW code, using r²SCANh, a hybrid of r²SCAN with a tenth of exact exchange, with spin. DFT starts from a learned potential's guess (PET-MAD or PET-OMat) where that lies near the starting structure, and from the starting structure too where the guess goes far. A few collinear magnetic orders are tried wherever a moment survives, and the relaxation keeps the starting symmetry unless such an order lowers it. All this is at 0 K, for perfectly ordered crystals, without zero-point energy, spin–orbit coupling, a Hubbard U or long-range dispersion forces. Here r²SCAN relaxes each crystal first and searches its magnetic orders. r²SCANh then relaxes it again on a coarser k-mesh, and its energy is corrected to the usual mesh by the change that r²SCAN shows between the two. That leaves an error of about 2 meV per atom in an insulator, and up to 20 in a metal. Where both functionals give a crystal no moments and a gap of over 0.15 eV, and r²SCAN shows that the coarser mesh displaces its structure, that is corrected in the same way."}, "notes": ["r²SCANh began from r²SCAN's result, and ran on a coarser k-mesh. Its energy is corrected to the usual mesh by the change that r²SCAN shows between the two, which in a metal leaves it uncertain by 5 to 20 meV per atom."], "values": {"volume_Å3_per_atom": 22.86, "density_g_per_cm3": 9.92, "formation_energy_eV_per_atom": -0.887, "band_gap_eV": 0.0, "magnetic_order": "none"}, "structure": {"cell": {"a": 8.255, "c": 6.199}, "sites": [["Lu", "4d", "1/3", "2/3", 0], ["Lu", "6g", 0.2414, 0, 0.25], ["Ge", "6g", 0.6072, 0, 0.25]], "relaxed_in": "r²SCANh", "starting_structure": "a calculated one from the Materials Project", "before_relaxation": {"space_group": "P6_3/mcm", "cell": {"a": 8.233, "c": 6.204}, "sites": [["Lu", "4d", "1/3", "2/3", 0], ["Lu", "6g", 0.2412, 0, 0.25], ["Ge", "6g", 0.6064, 0, 0.25]]}}, "notes_on_the_results": {"notes": ["Relaxed Lu₅Ge₃: space group P6_3/mcm, 16 atoms in the primitive cell, 22.86 Å³ per atom, 9.92 g/cm³", "Neighbours: Lu1 has 6 Ge at 2.98 Å and 8 Lu (2 at 3.10 and 6 at 3.55 Å). Lu2 has 5 Ge (2 at 2.83, 1 at 3.02 and 2 at 3.34 Å) and 6 Lu (2 at 3.45 and 4 at 3.55 Å). Ge has 9 Lu at 2.83 to 3.34 Å. The shortest Ge–Ge distance is 3.57 Å.", "Formation energy: −0.887 eV per atom, from hcp Lu (space group P6_3/mmc, ferromagnetic in the lowest state that our search found in r²SCANh, unlike the real metal) and Ge (space group Fd-3m).", "Magnetism: no moments. No lower state with moments came from a search in r²SCAN.", "r²SCAN had relaxed the crystal to 22.76 Å³ per atom.", "Band gap (r²SCANh): none, so it is a metal."]}, "run_times": {"this_calculation": ["r²SCAN single point, 13 runs: from 18 s (16 atoms, 36 k-points) to 1.8 min (32 atoms, 75 k-points, spin-polarised, light settings) on 4 vCPUs, summing to 11 min.", "r²SCAN relaxation (16 atoms, 150 k-points, 4 steps): 32 s on 4 vCPUs (Intel Xeon 6975P-C).", "r²SCANh relaxation (16 atoms, 36 k-points, 4 steps): 8.9 min on 32 vCPUs (Intel Xeon).", "Together these used 5.6 vCPU-hours."]}}